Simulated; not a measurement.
{"formula": "BaSn2F11", "space_group": "Cmmm", "property": "effective masses", "method": {"name": "r²SCAN without spin–orbit coupling or phonons, as the bare bands' conductivity masses, averaged over each edge's carriers at 300 K", "program": "The DFT code and BoltzTraP2 26.3.1"}, "notes": ["A carrier's mass is the harmonic mean over directions.", "The distance to the next band is the least at one k-point, among the states within 0.1 eV of the edge.", "A density-of-states mass is that of one band with both spins which would hold as many carriers.", "The moments are held in their order, which a real crystal may have lost at 300 K. Another order, even of nearly the same energy, can halve or double a heavy mass.", "Values are capped at 50 mₑ. A heavier mass is only rough, and the interpolation's noise can make it far too light.", "Coordinates of k are in the reciprocal axes of the conventional cell.", "The remaining notes are on the crystal's structure and ground state.", "Where the moments lie on non-metals, the gap in r²SCAN can be far narrower than a hybrid functional's.", "r²SCAN can choose the wrong magnetic order, or give one to a crystal that really has none."], "caution": "Some of these results are doubtful; see the notes after them.", "values": {"electron_mass_mₑ": "over 50", "electron_masses_by_direction_mₑ": {"along b": "over 50", "along a": "over 50", "along c": "over 50"}, "electron_density_of_states_mass_mₑ": 21, "effective_density_of_conduction_states_at_300_K_per_cm3": 2.4e+21, "conduction_bottom_at": "zone-boundary point k = (0, 1, 0)", "distance_to_the_next_conduction_band_of_its_spin_eV": 3.45, "distance_to_the_conduction_bottom_of_the_other_spin_eV": 3.46, "hole_mass_mₑ": 5.4, "hole_masses_by_direction_mₑ": {"along c": 2.7, "along b": 6.8, "along a": 31}, "hole_density_of_states_mass_mₑ": 6.5, "effective_density_of_valence_states_at_300_K_per_cm3": 4.1e+20, "valence_top_at": "zone-boundary point k = (0, 1, 0)", "distance_to_the_next_valence_band_of_its_spin_eV": 0.01, "distance_to_the_valence_top_of_the_other_spin_eV": 0.0}, "structure": {"cell": {"a": 7.845, "b": 11.577, "c": 5.826}, "sites": [["Ba", "2a", 0, 0, 0], ["Sn", "4f", 0.25, 0.25, 0.5], ["F", "2c", 0.5, 0, 0.5], ["F", "4j", 0, 0.3054, 0.5], ["F", "16r", 0.1906, 0.1382, 0.2654]], "relaxed_in": "r²SCAN", "starting_structure": "a calculated one from the Alexandria database"}, "ground_state": {"method": "r²SCAN", "program": "dft", "energy_above_hull_meV_per_atom": 51, "magnetic_order": "ferromagnetic", "kind_of_order_is_decided_in_this_method": false}, "notes_on_the_results": {"notes": ["Electrons, whose edge lies at the zone-boundary point k = (0, 1, 0): 150 mₑ along b, 300 along a and 2700 along c, with a harmonic mean of 290. Their density-of-states mass, that of one band with both spins which would hold as many carriers as all their valleys do, is 20.6 mₑ. At the edge's own wavevector, the next band of its spin lies 4.08 eV higher. Among the states within 0.1 eV of the edge, that vertical distance falls to about 3.45 eV. The other spin's edge lies about 3.46 eV higher.", "The gap of these bands, 2.37 eV, is well under HSE06's, 4.41, so their edges may be other states than the real ones, or have other shapes.", "The remaining notes are on the crystal's structure and ground state.", "The crystal's relaxation moved far from the starting structure.", "The crystal's relaxation began in space group Ibam with 28 atoms in the primitive cell, and ended within 0.03 Å of the higher symmetry of space group Cmmm.", "The magnetic order is undecided, since the lowest states are too close to rank with confidence."], "on_the_method": {"known_error": "We have no test on magnets or on bands as narrow as its electrons' and holes', whose masses depend strongly on the functional, and whose real carriers often hop as small polarons."}}, "run_times": {"this_property": ["r²SCAN single point with band energies, 5 runs (14 atoms, 160 k-points, spin-polarised): from 11 s (bands at 1 k-point) to 39 s (bands at 320 k-points) on 16 vCPUs (AMD EPYC), summing to 2.0 min.", "BoltzTraP2, band interpolation and Boltzmann transport (14 atoms, 11 bands, 189 irreducible k-points): 6 s on 4 vCPUs (AMD EPYC).", "Together these used 32 vCPU-minutes."]}}